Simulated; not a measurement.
{"formula": "NaSeBr4", "space_group": "P-1", "property": "refractive index and optical absorption", "method": {"name": "r²SCAN+rVV10 by independent particles, moved to HSE06's gap, without excitons, local fields, phonons or spin–orbit coupling", "program": "dft", "known_error": "We have no test on magnets, and in our tests on 54 other crystals with direct gaps over 1.2 eV, it missed the refractive index measured below the gap by 3% on average."}, "notes": ["The onsets share the error of HSE06's gap. We have no test on such magnets, and in our tests on 44 magnetic insulators of 3d metals HSE06 missed the measured gap by 0.7 eV on average.", "The remaining notes are on the crystal's structure and ground state.", "r²SCAN+rVV10 can choose the wrong magnetic order, or give one to a crystal that really has none."], "caution": "Some of these results are doubtful; see the notes after them.", "structure": {"cell": {"a": 4.25, "b": 6.315, "c": 6.958, "alpha": 101.34, "beta": 91.28, "gamma": 101.2}, "sites": [["Na", "1a", 0, 0, 0], ["Se", "1f", 0.5, 0, 0.5], ["Br", "2i", 0.1716, 0.2568, 0.3959], ["Br", "2i", 0.4238, 0.7521, 0.1523]], "relaxed_in": "r²SCAN+rVV10", "starting_structure": "a calculated one from the Alexandria database"}, "values": {"refractive_index_at_long_wavelengths": 3.04, "electronic_permittivity": 9.92, "refractive_index_at_589_nm": 2.08, "refractive_index_at_589_nm_by_polarisation": {"along a": 0.41, "along c": 2.81, "perpendicular to the ac plane": 3.01}, "birefringence_at_long_wavelengths": 1.851, "birefringence_at_589_nm": 2.596, "abbe_number": null, "onset_of_direct_absorption_at_1_per_μm_eV": 1.09, "onset_above_band_gap_eV": 0.27, "onset_of_direct_absorption_at_10_per_μm_eV": 1.09, "direct_absorption_at_589_nm_per_μm": 8.8, "efficiency_of_an_ideal_solar_cell_0.5_μm_thick_by_direct_absorption_percent": 21.9}, "ground_state": {"method": "r²SCAN+rVV10", "program": "dft", "energy_above_hull_meV_per_atom": 58, "magnetic_order": "antiferromagnetic"}, "notes_on_the_results": {"notes": ["Every transition is moved up by 0.67 eV, which makes the least direct gap 1.09 eV, as in HSE06. The band gap in HSE06 is 0.82 eV, and without phonons nothing is absorbed between the two.", "The transition across r²SCAN+rVV10's least direct gap is allowed: its Kane energy 2|p|²/m is 1.07 eV, as a mean over polarisations.", "Some polarisation reaches 1 per μm at 1.09 eV, and each has done so by 2.00 eV. But they don't all reach it at once until 2.16 eV.", "Up to 8 eV, the mean ε₂, smoothed by 0.1 eV, has peaks of 25 at 1.1 eV, 3.8 at 2.8 eV and 9.8 at 4.3 eV.", "Light of 589 nm lies above the direct gap, so the index there is the real part of a complex one, which we haven't tested and which can change fast with the wavelength. The mean index rises by 0.7234 from 656 to 486 nm, for an Abbe number of 1.5, which doesn't count, since the crystal absorbs at or near those wavelengths.", "The mean indices, the absorption, its onsets and the efficiency are from n and k averaged over the three principal polarisations, whose permittivities are the eigenvalues of the complex tensor. The electronic permittivity is the mean of those eigenvalues in the static limit, and so needn't be the mean index squared. At 589 nm the three polarisations have indices of 0.41, 2.82 and 2.99, and coefficients 4πk/λ of 22, 1.2 and 3.5 per μm. The principal polarisations aren't all linear here, so their indices differ from those of linear ones, which give the birefringence. The onsets that are given for single polarisations are for linear ones, which needn't be these. Where the polarisations differ much, a real film or powder can be far from their mean, depending on its grains' size and orientation. Strong transitions at lower photon energies push at least one polarisation's ε₁ near or below zero there. Local fields and those transitions' lifetimes would move and weaken that resonance, so the values at this wavelength are only rough.", "Sunlight (AM1.5G) offers 53.1 mA/cm² above the band gap of 0.82 eV, of which a film 500 nm thick on a mirror, with no reflection at its front, absorbs 44.4 by direct transitions. With only the radiative loss of a perfect absorber with that gap, a film's efficiency would be 21.9%. That is as uncertain as the absorption near the edge.", "At photon energies where a polarisation has a negative ε₁ and an ε₂ under 0.05, it reflects light and hardly absorbs it, so its k counts as zero in the absorption, the onsets and the efficiency.", "The shift exceeds the gap that it corrects, so the strength of the absorption near the edge is uncertain. Where that absorption is strong, the index is uncertain too, even at long wavelengths. In a magnet one shift for all transitions is crude, and those within an ion's own shell, which colour many such crystals, are missing. Local fields would lower the index and the absorption most for light polarised perpendicular to its layers. In our tests on four layered semiconductors, that index less the one within the layers was 0.2 to 0.6 too high, so a large birefringence may be half the real one, and a small one many times too small or of the wrong sign.", "The remaining notes are on the crystal's structure and ground state.", "In r²SCAN+rVV10, a gap as narrow as this crystal's is often half the real one, or less."]}, "run_times": {"this_property": ["HSE06 single point with band energies (12 atoms, 3×3×3 k-mesh, bands at 7 k-points, spin-polarised): 30 s on 16 vCPUs (Intel Xeon).", "r²SCAN+rVV10 single point with independent-particle optics (12 atoms, 252 k-points, 117 bands, k·p interpolation between the k-points, spin-polarised): 65 s on 16 vCPUs (AMD EPYC).", "r²SCAN+rVV10 single point with independent-particle optics (12 atoms, 252 k-points, 1 k-point for the optics, 16 empty bands, spin-polarised): 89 s on 16 vCPUs (Intel Xeon).", "Together these used 49 vCPU-minutes."]}}